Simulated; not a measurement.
{"formula": "ZnO", "space_group": "F-43m", "property": "phonon-limited carrier mobility", "of": {"carriers": "holes"}, "method": {"name": "Iterated Boltzmann equation with all phonons and electron–phonon matrix elements in PBEsol at the structure given, dipoles and quadrupoles included, on bands that our own script fitted to HSE06's, with spin–orbit coupling in the bands but not in the permittivities", "program": "ABINIT 10.8.3, and our DFT code for HSE06's bands", "known_error": "It leaves out defects, dopants, polarons and two-phonon scattering, and in our tests ten mobilities of crystals without oxygen came out 0.7 to 3.2 times those measured, and those of KTaO₃'s and anatase's electrons, which lie in bands of d states, five and eight times."}, "notes": ["The remaining notes are on the crystal's structure and ground state.", "A real form can lie above another if it is made at high pressure or temperature. DFT can also misrank two forms, as r²SCAN puts rutile above anatase, and hcp Co above bcc.", "The gap of an oxide of Zn, Cd, In or tetravalent Sn in r²SCAN is often half the real one."], "caution": "The crystal's structure or ground state is in some doubt; see the notes after the results.", "structure": {"cell": {"a": 4.553}, "sites": [["Zn", "4a", 0, 0, 0], ["O", "4c", 0.25, 0.25, 0.25]], "relaxed_in": "r²SCAN", "starting_structure": "a calculated one from the Materials Project"}, "values": {"drift_mobility_300K_cm2_per_V_s": 22, "weighted_mobility_300K_cm2_per_V_s": 99, "diffusion_coefficient_300K_cm2_per_s": 0.57, "momentum_relaxation_time_300K_fs": 21, "acoustic_branches_share_of_resistance_to_nearest_5_percent": 25, "conductivity_mass_300K_in_electron_masses": 1.7, "density_of_states_mass_of_all_valleys_300K_in_electron_masses": 2.8, "effective_density_of_states_300K_1e19_per_cm3": 12, "modelled_seebeck_coefficient_at_1e18_per_cm3_300K_microvolt_per_K": 620, "modelled_highest_power_factor_300K_microwatt_per_cm_K2": 22, "electronic_permittivity": 4.1, "static_permittivity": 9.3, "highest_phonon_energy_meV": 71}, "ground_state": {"method": "r²SCAN", "program": "our DFT code", "energy_above_hull_meV_per_atom": 9, "magnetic_order": "none"}, "notes_on_the_results": {"notes": ["The holes lie in one valley at Γ. The band nearest the gap holds 74% of the holes, and the next bands hold the rest.", "The permittivities are PBEsol's, with its gap widened by 1.75 eV, as much as HSE06 widens it between PBEsol's edges. 1/ε∞ − 1/ε₀, together with the polar phonons' energy, sets how strongly those of long wavelength scatter. At shorter wavelengths the scattering keeps more of PBEsol's own screening.", "The Seebeck coefficient and the power factor are from a model with these carriers alone, in which the conductivity is a power of the energy, fitted to the Boltzmann equation's solution. The power factor is the highest within the doping that the model covers, at about 3 × 10²⁰ per cm³. The power factor is still rising there, but the model covers no higher doping. The model leaves out scattering by dopants, screening by their carriers, and phonon drag. In our tests on 19 samples of seven crystals, within the doping that it covers, it gave 0.3 to 1.4 times the measured Seebeck coefficients, and typically 0.8 times. It gave 1.2 to 6 times four measured power factors. With a third as many wavevectors the power factor is 12% higher. On that mesh the mobility changes the other way, so the difference comes from the model's fitted exponent or the density-of-states mass.", "With PBEsol's own bands (conductivity mass 1.9 mₑ) and electronic permittivity (5.4), the mobility would be about the same. With a third as many wavevectors for the carriers, the mobility is 2% lower.", "The remaining notes are on the crystal's structure and ground state.", "The crystal lies 9 meV per atom above another structure of this formula, a measured one (COD 2300450) in space group P6_3mc."]}, "run_times": {"this_property": ["ABINIT, PBEsol search for band valleys with its ground state (2 atoms, bands with spin–orbit coupling): 2.0 min on 32 vCPUs (AMD EPYC).", "ABINIT, PBEsol DFPT electron–phonon coupling with its ground state and iterative Boltzmann mobilities (2 atoms, 5×5×5 q-mesh, k-meshes up to 44×44×44 near the band edge, bands with spin–orbit coupling): 23 min on 32 vCPUs (Intel Xeon)."]}}